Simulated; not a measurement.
{"title": "The residual resistivity of RhSi (MnP type) with vacancies on sites of Rh, 12.0 for each 100 of all its sites, which is 24% of its Rh sites", "composition, at.%": {"Si": 56.8, "Rh": 43.2}, "the perfect crystal": "RhSi (MnP type), Pnma (62)", "series": ["The residual resistivity of RhSi (MnP type) with vacancies on sites of Rh", "The residual resistivity of RhSi (MnP type) with defects, about 12 for each 100 of all the crystal's sites", "The residual resistivity of silicides with vacancies on sites of the other element, about 12 for each 100 of all the crystal's sites"], "method": "The Kubo–Greenwood formula, summed by our own script on the levels and velocities of plane-wave PAW DFT in VASP 6.6.1, in r²SCAN, PBEsol and LDA, all on structures that PBEsol relaxed at 400 eV on 2×2×2 k-points. Each method has one self-consistent run on each cell, on 8 other inequivalent k-points, at 400 eV, with a Gaussian smearing of 0.1 eV and the PBE PAW datasets Si and Rh. The runs have no spin, and no moments were tried. A periodic cell conducts perfectly by itself, so each one's conductivity, as a mean over directions, was summed with an added scattering rate η of 0.1 to 0.5 eV (a Lorentzian's half width), and fitted to 1/(ρ + aη) + cη. The result is the cells' mean ρ, and the extrapolation is our own. The atoms are at rest, so it leaves out phonons, as well as grain boundaries, surfaces, spin–orbit coupling and localisation beyond the cell.", "structures found by": "Three supercells of different shapes each had 100 Si and 100 Rh sites. In each, 24 random Rh atoms were taken out. Each cell was shaken and relaxed on the learned potential PET-MAD, and PBEsol then relaxed its atoms and its cell. The disorder is frozen in, and wasn't annealed. We didn't calculate whether the crystal would hold so much, or would hold it in this form, so a real film may instead have other defects, clusters or a second phase.", "our tests": "We compared about 680 of our results with about 3 defects for each 100 sites, in PBEsol, with the dilute limit by another method and program, which they needn't match exactly. In hosts with ample carriers, about 530 defects with no spin gave a median of 0.99 times that limit, with four fifths between 0.78 and 1.22 times, and all between 0.3 and 2.5. Another 70 weak scatterers, whose limit is under 5 µΩ·cm, gave 0.8 to 2.3 times, and 34 that were run with spin 0.2 to 1.9. In semimetals and other hosts with few carriers, 46 gave 0.1 to 3.3 times. That leaves out the cases that we call unresolved and ten whose guests lay in another place, and no larger amount was compared. The functionals share these errors, so their spread is no bound on them.", "lab check": "This method narrowly passed its lab check on crystals. r²SCAN (or PBEsol, for three with moments) was off by a factor of 1.32 on average, where our limit for passing is 1.35, against the measured residual resistivities of 21 crystals with 2 to 26% of vacancies or solutes. It gave 0.6 to 1.3 times the measured value, but 3.5 times for one nitride whose perfect crystal is unstable. It put in the right order all ten pairs that differ only in amount, and whose measured values differ by over 20%. None had interstitials or exchanged atoms, and none was of NiAl, TiN, Ru, Mo, Rh or Ir.", "doubts": ["Some of these results are doubtful; see the notes after them."], "results": {"r²SCAN": {"the residual resistivity, in µΩ·cm": 357, "the same from each cell alone, µΩ·cm": [300, 385, 387], "the same from η of 0.2 to 0.6 eV, µΩ·cm": 353, "the same for the perfect crystal, which should give zero, µΩ·cm": 26.9, "states at the Fermi level, per eV and atom": 0.3, "the perfect crystal's states there": 0.26}, "PBEsol": {"the residual resistivity, in µΩ·cm": 320, "the same from each cell alone, µΩ·cm": [277, 337, 347], "the same from η of 0.2 to 0.6 eV, µΩ·cm": 318, "the same for the perfect crystal, which should give zero, µΩ·cm": 31.8, "states at the Fermi level, per eV and atom": 0.33, "the perfect crystal's states there": 0.28}, "LDA": {"the residual resistivity, in µΩ·cm": 316, "the same from each cell alone, µΩ·cm": [274, 331, 341], "the same from η of 0.2 to 0.6 eV, µΩ·cm": 313, "the same for the perfect crystal, which should give zero, µΩ·cm": 31.9, "states at the Fermi level, per eV and atom": 0.34, "the perfect crystal's states there": 0.29}}, "the methods' range, as % of their mean": 12, "the resistivity over the number of defects for each 100 of all the sites, µΩ·cm": {"r²SCAN": 30, "PBEsol": 27, "LDA": 26}, "each element's rough share of the states at the Fermi level within the atoms' spheres, in r²SCAN, %": {"Si": 18, "Rh": 82}, "the relaxed cells, in PBEsol": {"density, g/cm³": 6.89, "the perfect crystal's density, g/cm³": 8.05, "swelling over the perfect crystal with as many sites, % by volume (unsure by 0.5 points or more)": -5.2, "the largest principal strain of any cell against the perfect crystal, at equal volumes, % (unsure by up to 2 points)": 2.6, "rms move of the atoms from their sites, Å": 0.21, "shortest and typical distance from an atom of the first element to the nearest of the second, Å": {"Rh–Rh": [2.77, 2.84], "Rh–Si": [2.28, 2.37], "Si–Si": [2.38, 2.62]}}, "the first cell": {"vectors, Å": [[-5.515, 11.858, 0.058], [-11.049, -5.968, -6.256], [-5.581, -2.934, 12.56]], "atoms, Å": [["Si", -7.23, -2.04, -0.51], ["Si", -14.86, -3.7, 6.67], ["Si", -9.98, -2.22, -2.76], ["Si", -10.83, -3.0, 9.91], ["Si", -6.92, 0.46, -0.86], ["Si", -14.82, -0.88, 6.79], ["Si", -9.92, 0.67, -2.76], ["Si", -12.05, -0.65, 9.02], ["Si", -12.79, 0.7, 6.11], ["Si", -14.85, 2.21, 0.37], ["Si", -15.61, 0.7, 3.56], ["Si", -12.07, 2.23, 2.82], ["Si", -7.23, 3.57, -0.3], ["Si", -14.89, 2.24, 6.7], ["Si", -10.06, 3.62, -2.73], ["Si", -12.09, 2.15, 9.13], ["Si", -12.73, 3.73, 5.96], ["Si", -14.82, 5.17, 0.4], ["Si", -15.64, 3.74, 3.66], ["Si", -12.02, 5.0, 2.76], ["Si", -7.34, 6.64, -0.18], ["Si", -14.91, 5.23, 6.62], ["Si", -10.06, 6.67, -2.64], ["Si", -12.09, 5.21, 9.15], ["Si", -12.72, 6.62, 5.97], ["Si", -9.29, -3.7, 0.34], ["Si", -10.04, -5.11, 3.56], ["Si", -12.03, 8.12, 2.83], ["Si", -7.31, 9.68, -0.26], ["Si", -9.31, -3.67, 6.51], ["Si", -10.11, -5.33, 9.75], ["Si", -12.07, 8.27, 8.98], ["Si", -6.87, -1.77, 5.07], ["Si", -9.26, -0.74, 0.32], ["Si", -10.01, -2.27, 3.67], ["Si", -6.64, -0.76, 2.86], ["Si", -1.78, 0.73, -0.3], ["Si", -9.61, -0.34, 6.81], ["Si", -8.63, -2.18, 8.64], ["Si", -6.77, -0.39, 8.77], ["Si", -7.29, 0.29, 6.2], ["Si", -9.31, 2.1, 0.39], ["Si", -10.02, 0.64, 3.6], ["Si", -6.55, 2.12, 3.0], ["Si", -7.34, 0.7, 12.26], ["Si", -9.4, 2.08, 6.83], ["Si", -10.3, 0.44, 10.3], ["Si", -6.65, 2.13, 9.05], ["Si", -7.26, 3.63, 6.0], ["Si", -9.37, 5.12, 0.56], ["Si", -10.09, 3.77, 3.66], ["Si", -6.73, 5.17, 2.7], ["Si", -18.47, -2.15, 5.88], ["Si", -9.39, 5.14, 6.64], ["Si", -9.98, 3.77, 9.89], ["Si", -17.82, -0.69, 2.88], ["Si", -7.07, 6.58, 5.8], ["Si", -9.37, 8.15, 0.42], ["Si", -9.97, 6.6, 3.5], ["Si", -6.66, 8.14, 2.85], ["Si", -18.45, 0.64, 5.88], ["Si", -9.46, 8.26, 6.81], ["Si", -9.93, 6.68, 9.78], ["Si", -17.79, 2.2, 2.82], ["Si", -18.41, 3.71, -0.19], ["Si", -3.87, -0.63, 0.32], ["Si", -4.59, -2.1, 3.55], ["Si", -17.66, 5.21, -3.43], ["Si", -18.27, 3.78, 5.99], ["Si", -4.06, -0.62, 6.56], ["Si", -4.76, -2.1, 9.58], ["Si", -17.63, 5.26, 2.95], ["Si", -12.86, -5.2, -0.28], ["Si", -3.84, 2.07, 0.35], ["Si", -4.24, 0.76, 3.14], ["Si", -12.13, -3.75, -3.47], ["Si", -12.69, -5.1, 5.97], ["Si", -15.1, -3.7, 0.32], ["Si", -15.69, -5.19, 3.47], ["Si", -12.1, -3.75, 2.94], ["Si", -12.85, -2.26, -0.26], ["Si", -3.82, 5.16, 0.4], ["Si", -4.6, 3.65, 3.56], ["Si", -12.12, -0.76, -3.4], ["Si", -12.73, -2.34, 6.11], ["Si", -15.0, -0.76, 0.31], ["Si", -15.67, -2.23, 3.53], ["Si", -12.14, -0.8, 2.89], ["Si", -12.91, 0.81, -0.35], ["Si", -14.83, 2.18, -5.92], ["Si", -15.52, 0.78, -2.6], ["Si", -12.14, 2.15, -3.35], ["Si", -12.81, 3.55, -0.31], ["Si", -20.42, 2.23, 6.65], ["Si", -15.52, 3.67, -2.71], ["Si", -12.06, 5.14, -3.41], ["Si", -12.69, 6.71, -0.34], ["Si", -14.82, -6.53, 6.71], ["Si", -10.04, -5.19, -2.79], ["Si", -6.77, -3.48, -3.64], ["Rh", -10.99, -2.21, -4.97], ["Rh", -8.26, 2.17, -1.89], ["Rh", -16.58, -2.27, 7.59], ["Rh", -13.86, 0.68, 1.96], ["Rh", -13.88, 2.18, 4.49], ["Rh", -16.65, 0.76, 1.32], ["Rh", -11.09, 2.12, 5.14], ["Rh", -13.82, 0.76, 8.25], ["Rh", -8.32, 5.14, -1.77], ["Rh", -16.61, 0.67, 7.6], ["Rh", -5.58, 5.26, -1.16], ["Rh", -13.81, 3.68, 1.98], ["Rh", -13.88, 5.18, 4.46], ["Rh", -16.61, 3.75, 1.39], ["Rh", -13.83, 3.73, 8.24], ["Rh", -8.37, 8.15, -1.8], ["Rh", -16.59, 3.82, 7.64], ["Rh", -11.13, 5.28, 11.35], ["Rh", -13.77, 6.65, 1.95], ["Rh", -8.28, -3.68, 4.42], ["Rh", -11.06, -5.2, 1.26], ["Rh", -11.06, 8.13, 5.08], ["Rh", -13.78, 6.71, 8.21], ["Rh", -8.51, -3.65, 10.61], ["Rh", -10.97, -5.1, 7.52], ["Rh", -11.18, 8.2, 11.34], ["Rh", -8.29, -2.25, 1.95], ["Rh", -11.06, -2.3, 1.35], ["Rh", -8.36, -0.78, 10.61], ["Rh", -10.86, -2.21, 7.62], ["Rh", -16.62, -6.69, 5.07], ["Rh", -8.34, 0.65, 2.04], ["Rh", -8.26, 2.09, 4.6], ["Rh", -11.09, 0.64, 1.31], ["Rh", -8.43, 2.13, 10.71], ["Rh", -16.71, -3.72, 5.1], ["Rh", -8.34, 3.53, 2.01], ["Rh", -8.3, 5.16, 4.45], ["Rh", -8.31, 3.67, 8.26], ["Rh", -11.05, 3.7, 7.6], ["Rh", -16.69, -0.78, 5.1], ["Rh", -8.36, 8.15, 4.49], ["Rh", -10.99, 6.69, 1.28], ["Rh", -16.62, 2.31, -1.16], ["Rh", -19.48, 2.34, 4.42], ["Rh", -10.97, 6.63, 7.56], ["Rh", -16.68, 2.17, 5.12], ["Rh", -8.32, 9.7, 1.96], ["Rh", -2.87, -0.69, 4.36], ["Rh", -5.55, -2.17, 1.17], ["Rh", -16.63, 5.19, -1.18], ["Rh", -19.46, 3.86, 1.98], ["Rh", -13.83, -6.57, 4.47], ["Rh", -13.93, -3.77, -1.88], ["Rh", -5.63, 0.71, 1.2], ["Rh", -11.11, -3.71, -1.21], ["Rh", -13.94, -5.13, 1.9], ["Rh", -13.88, -3.7, 4.42], ["Rh", -2.79, 3.69, 1.93], ["Rh", -13.98, -0.84, -1.83], ["Rh", -5.54, 3.58, 1.27], ["Rh", -11.09, -0.77, -1.21], ["Rh", -13.87, -2.25, 1.92], ["Rh", -13.89, -0.83, 4.51], ["Rh", -16.63, -2.18, 1.28], ["Rh", -11.15, -0.78, 5.12], ["Rh", -13.84, 0.72, -4.27], ["Rh", -5.58, 6.67, 1.37], ["Rh", -11.09, 2.11, -1.15], ["Rh", -13.8, 3.64, -4.3], ["Rh", -13.84, 5.18, -1.8], ["Rh", -5.53, 9.65, 1.31], ["Rh", -11.08, 5.07, -1.13], ["Rh", -13.77, 6.62, -4.34], ["Rh", -8.31, -3.68, -1.91], ["Rh", -11.04, -5.19, -4.99]]}, "notes_on_the_results": {"doubts": ["Above about 300 µΩ·cm, localisation and the functionals' too small gaps matter, so the true value may be far higher.", "The perfect crystal should give zero, but gives 32 µΩ·cm in PBEsol and 32 µΩ·cm in LDA, as the fit can take low transitions between a crystal's own bands for scattering. But these cells' spectrum in PBEsol is flat on average up to 0.3 eV, and each method's value is within 10% of what its lowest 0.05 eV gives with no fit, so the fit probably doesn't err so here.", "The perfect crystal has few or slow carriers, which so few k-points sample poorly, so with few or weak defects the value may be off severalfold."]}, "run_times": ["relaxations with the learned potential PET-MAD, and not DFT, 4 runs (176 to 200 atoms): 22 to 38 s each on 4 vCPUs (Intel Xeon).", "PBEsol relaxation, in VASP, 6 runs (176 to 200 atoms): 1,017 to 3,138 s each on 32 vCPUs (AMD EPYC, Intel Xeon).", "r²SCAN single point with optical matrix elements, in VASP, 6 runs (176 to 200 atoms): 975 to 2,735 s each on 32 vCPUs (AMD EPYC, Intel Xeon).", "PBEsol single point with optical matrix elements, in VASP, 6 runs (176 to 200 atoms): 627 to 1,913 s each on 32 vCPUs (AMD EPYC, Intel Xeon).", "LDA single point with optical matrix elements, in VASP, 6 runs (176 to 200 atoms): 847 to 1,695 s each on 32 vCPUs (AMD EPYC, Intel Xeon)."]}